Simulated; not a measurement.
{"formula": "BaSrF4", "space_group": "I4_1/amd", "property": "electronic permittivity and Born charges", "method": {"name": "HSE06 perturbation theory, with the ions held, on the structure from r²SCAN", "program": "dft", "known_error": "In our tests of HSE06 on 19 crystals without moments, the electronic permittivity was typically 2% from the measured one, and at worst 35% too low."}, "notes": ["The indices and the reflectance, at normal incidence, hold well below the gap and above the vibrations, and the polarisability is by Clausius and Mossotti's relation. A single permittivity is a mean over directions, and the single index and the reflectance follow from the mean electronic permittivity. The principal indices are listed lowest first, and the birefringence is their spread.", "Tensors have x along a and y in the plane of a and b, and a Born tensor is that of the atom at its site's listed position, with a row for each direction of the field.", "The structure's stability wasn't tested in HSE06.", "The remaining notes are on the crystal's structure and ground state.", "The gap of a halide in r²SCAN is typically 25 to 35% too narrow, by our tests."], "structure": {"origin_choice": 2, "cell": {"a": 6.012, "c": 11.922}, "sites": [["Ba", "4a", 0, 0.75, 0.125], ["Sr", "4b", 0, 0.25, 0.375], ["F", "16f", 0.2665, 0, 0]], "relaxed_in": "r²SCAN", "starting_structure": "a calculated one from the Alexandria database"}, "values": {"electronic_permittivity": 2.16, "refractive_index": 1.47, "principal_refractive_indices": [1.469, 1.471, 1.471], "birefringence": 0.002, "reflectance_below_the_gap": 0.036, "electronic_polarisability_Å3_per_formula_unit": 7.18, "electronic_permittivity_tensor": [[2.16, 0, 0], [0, 2.16, 0], [0, 0, 2.16]], "born_charges_e": [{"site": "Ba", "mean": 2.56, "tensor": [[2.57, 0, 0], [0, 2.57, 0], [0, 0, 2.53]]}, {"site": "Sr", "mean": 2.42, "tensor": [[2.42, 0, 0], [0, 2.42, 0], [0, 0, 2.41]]}, {"site": "F", "mean": -1.24, "tensor": [[-1.25, 0, 0], [0, -1.24, 0.06], [0, 0.06, -1.24]]}]}, "ground_state": {"method": "r²SCAN", "program": "dft", "energy_above_hull_meV_per_atom": 14, "magnetic_order": "none"}, "run_times": {"this_property": ["HSE06 single point (12 atoms, 16 k-points): 5 s on 16 vCPUs (AMD EPYC).", "HSE06 DFPT permittivity and Born charges with their ground state (12 atoms, 16 k-points, further k-points of its own for the field's response): 24 s on 16 vCPUs (AMD EPYC).", "Together these used 7.7 vCPU-minutes."]}}